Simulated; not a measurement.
{"material": "amorphous Si₈₉B₁₁ at 2.267 g/cm³", "nominal_atomic_percent": {"B": 11.0, "Si": 89.0}, "how_its_cells_were_made": "Learned potentials (NEPs) cooled 6 melts of about 100 atoms (starting temperature 2300 to 2800 K) at 4.9 to 370 K/ps, at the stated density. Of several coolings of each, the amorphous one of lowest energy was annealed by the learned potential PET-MAD. The amorphous ones were 5 from NEP89 and 1 from the NEP fitted to PBEsol. VASP, in r²SCAN+rVV10 without spin, then relaxed each glass's atoms at 0 K. Springs hindered gas molecules from forming while it was hot. The density is an input. So fast a quench leaves far more dangling bonds than a real film has, and the composition may really crystallise or unmix.", "cell": "Number 6 of 6. One cell's values scatter about the glass's.", "atoms_in_the_cell": {"B": 10, "Si": 87}, "structure": {"method": "A learned potential's quench, last relaxed in r²SCAN+rVV10 by our DFT code.", "cubic_cell_side_angstrom": 12.318, "positions_angstrom": {"B": [[2.44, 0.53, 7.31], [3.31, 7.65, 9.5], [10.9, 8.15, 8.62], [0.94, 8.63, 10.78], [11.98, 0.94, 10.98], [0.9, 6.88, 11.1], [10.31, 0.67, 10.81], [0.39, 2.51, 10.76], [1.76, 7.36, 9.73], [11.38, 11.95, 5.67]], "Si": [[11.66, 4.4, 3.46], [5.34, 11.53, 1.85], [6.08, 11.6, 7.4], [7.42, 4.52, 11.99], [10.38, 7.5, 0.42], [7.08, 7.7, 1.74], [7.2, 11.54, 9.44], [5.84, 10.87, 4.07], [10.97, 3.62, 11.0], [9.33, 11.72, 12.15], [9.28, 11.37, 8.32], [7.33, 2.96, 10.23], [3.25, 1.35, 5.63], [9.59, 2.34, 7.35], [3.75, 11.3, 7.54], [4.19, 9.86, 5.57], [2.45, 3.56, 5.47], [10.62, 0.77, 2.72], [3.57, 10.03, 1.01], [3.41, 7.69, 0.92], [11.41, 5.96, 11.23], [9.59, 9.44, 11.52], [7.05, 0.15, 5.41], [9.48, 2.27, 9.76], [9.42, 0.25, 6.28], [9.24, 3.98, 3.52], [3.64, 4.34, 11.35], [3.84, 6.44, 3.82], [11.54, 9.45, 9.99], [0.88, 11.99, 12.04], [11.89, 2.53, 7.3], [0.31, 10.44, 1.44], [2.9, 1.84, 8.8], [5.35, 4.39, 0.83], [0.24, 8.27, 0.38], [1.73, 3.15, 12.14], [7.02, 7.18, 5.02], [3.92, 10.78, 9.9], [0.88, 3.4, 9.02], [4.09, 3.85, 8.97], [8.71, 1.98, 2.16], [7.94, 6.44, 10.7], [7.26, 0.29, 0.71], [5.09, 5.88, 5.72], [2.15, 10.28, 2.91], [5.89, 9.22, 7.0], [2.19, 10.16, 11.3], [1.14, 4.38, 1.77], [1.31, 5.79, 8.39], [9.96, 6.51, 9.42], [0.37, 8.18, 5.39], [11.92, 7.01, 7.3], [2.67, 1.07, 0.17], [7.24, 9.08, 3.64], [11.46, 11.76, 9.31], [12.19, 6.71, 3.63], [5.12, 6.51, 1.85], [6.73, 6.4, 8.72], [3.23, 5.14, 7.15], [9.3, 3.31, 0.33], [2.27, 0.2, 3.76], [7.99, 7.66, 7.07], [0.03, 0.86, 4.28], [2.99, 6.57, 11.24], [5.99, 9.69, 10.34], [5.56, 2.0, 4.99], [11.0, 9.95, 5.42], [8.25, 6.13, 3.2], [6.33, 4.09, 8.44], [5.12, 8.06, 8.86], [4.81, 2.95, 2.76], [2.95, 4.32, 3.34], [6.38, 3.9, 6.11], [9.78, 5.9, 7.08], [0.3, 0.26, 7.29], [6.35, 0.96, 10.89], [10.15, 7.41, 2.75], [8.75, 4.05, 5.93], [7.47, 8.46, 11.8], [1.35, 6.75, 1.76], [3.79, 0.96, 2.13], [0.21, 3.04, 5.15], [9.57, 9.53, 3.55], [4.0, 0.71, 10.6], [2.6, 8.5, 4.48], [10.39, 10.98, 1.88], [9.73, 9.23, 7.42]]}}, "density": {"method": "It's an input.", "g_per_cm3": 2.27}, "pressure": {"method": "The static pressure at that density, in r²SCAN+rVV10 by our DFT code.", "known_error": "It was within 1.5 GPa of VASP's in 19 films. It depends on the quench, and isn't a prediction of a deposited film's stress.", "gpa": -2.0}, "thermal_conductivity": {"method": "Calculated by the harmonic theory of Allen and Feldman, in r²SCAN+rVV10 without spin, by our plane-wave PAW DFT code. That relaxed the cell's atoms again at its volume, to 0.003 eV/Å, and found its force constants by perturbation theory, at 500 eV and the k-point (¼, ¼, ¼). They were interpolated to 4×4×4 wavevectors. The long-ranged forces of the Born charges are left out in this cell, where the filled and empty levels at that k-point, which may be a defect's, lie within 0.5 eV, and the levels there are smeared by 0.05 eV. A mode's diffusivity sums its couplings to the others by the heat flux, and we gave that sum's delta function a Gaussian's standard deviation of 1.1 meV, which is four spacings of the lower half of the modes. The modes have Bose–Einstein statistics, and the structure is frozen at every temperature. Anharmonicity, the long free paths of sound waves, any electrons' heat and a film's interfaces are left out.", "known_error": "It failed its check, and can read far too low. For 17 films of silicon nitride, silicon and carbon at room temperature, it gave a median 0.7 of the measured value, and 0.4 to 1.0 for eight in ten. It told them apart no better than one constant does. Hydrogenated silicon came out at a third of the measured value, and a bulk diamond-like carbon at under a tenth. Three carbon films read 0.8 to 1.5 at room temperature, and 0.4 to 0.9 at 100 K.", "cautions": ["Some of these results are doubtful; see the notes after them."], "at_300_k_w_per_m_k": 0.716, "along_x_y_and_z_at_300_k_w_per_m_k": [0.724, 0.728, 0.696], "by_temperature_w_per_m_k": {"100 K": 0.435, "150 K": 0.57, "200 K": 0.645, "250 K": 0.689, "300 K": 0.716, "400 K": 0.746, "500 K": 0.76, "600 K": 0.769}, "notes_on_the_results": {"cautions": ["In this cell, halving or doubling the Gaussian changes the value at 100 K by 15%."]}}, "run_times": ["r²SCAN+rVV10 relaxation, perturbation theory and Allen–Feldman sums in our DFT code (97 atoms): 627 s on 16 vCPUs (AMD EPYC)."]}